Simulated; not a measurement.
{"formula": "LiTl4I5", "space_group": "R-3m", "property": "refractive index and optical absorption", "method": {"name": "r²SCAN+rVV10 by independent particles, moved to HSE06's gap, without excitons, local fields, phonons or spin–orbit coupling", "program": "dft", "known_error": "In our tests on 54 crystals with direct gaps over 1.2 eV, it missed the refractive index measured below the gap by 3% on average, while Abbe numbers were about a quarter too high, and absorption near the edge was often only half the measured."}, "notes": ["The onsets share the error of HSE06's gap. In our tests on ten halides of Tl or Pb, HSE06 without spin–orbit coupling missed the measured gap by 0.3 eV on average, either way.", "In our tests on five halides of Tl or Pb, HSE06's gap with the coupling was 0.4 to 1.0 eV narrower than the measured one.", "The remaining notes are on the crystal's structure and ground state.", "Without spin–orbit coupling, the gap in r²SCAN+rVV10 of a halide of Tl or Pb is typically about 10% too narrow.", "With spin–orbit coupling a gap in r²SCAN+rVV10 is usually too narrow, so it needn't be nearer the real one than the gap without."], "caution": "Some of these results are doubtful; see the notes after them.", "values": {"refractive_index_at_long_wavelengths": 2.36, "electronic_permittivity": 5.57, "refractive_index_at_589_nm": 2.54, "refractive_index_at_589_nm_by_polarisation": {"across c": 2.49, "along c": 2.64}, "birefringence_at_long_wavelengths": 0.113, "birefringence_at_589_nm": 0.148, "abbe_number": null, "onset_of_direct_absorption_at_1_per_μm_eV": 2.84, "onset_above_band_gap_eV": 0.64, "onset_of_direct_absorption_at_10_per_μm_eV": 3.57, "direct_absorption_at_589_nm_per_μm": 0, "efficiency_of_an_ideal_solar_cell_0.5_μm_thick_by_direct_absorption_percent": 4.9}, "structure": {"cell": {"a": 4.669, "c": 61.528}, "sites": [["Li", "3a", 0, 0, 0], ["Tl", "6c", 0, 0, 0.2018], ["Tl", "6c", 0, 0, 0.3947], ["I", "3b", 0, 0, 0.5], ["I", "6c", 0, 0, 0.0965], ["I", "6c", 0, 0, 0.3077]], "relaxed_in": "r²SCAN+rVV10", "starting_structure": "a calculated one from the Alexandria database"}, "ground_state": {"method": "r²SCAN+rVV10", "program": "dft", "energy_above_hull_meV_per_atom": 34, "magnetic_order": "none"}, "notes_on_the_results": {"notes": ["Every transition is moved up by 0.28 eV, which makes the least direct gap 2.74 eV, as in HSE06. The band gap in HSE06 is 2.20 eV, and without phonons nothing is absorbed between the two.", "The transition across r²SCAN+rVV10's least direct gap, at Γ, is allowed: its Kane energy 2|p|²/m is 1.50 eV, as a mean over polarisations (0.00 across c and 4.5 along c).", "The polarisations' onsets lie close together: their spread, from where one reaches 1 per μm to where all do, is 0.03 eV.", "Up to 10 eV, the mean ε₂, smoothed by 0.1 eV, has a peak of 15 at 4.7 eV.", "The mean index rises by 0.1662 from 656 to 486 nm, for an Abbe number of 9.3, which doesn't count, since the crystal absorbs at or near those wavelengths.", "Sunlight (AM1.5G) offers 10.6 mA/cm² above the band gap of 2.20 eV, of which a film 500 nm thick on a mirror, with no reflection at its front, absorbs 2.8 by direct transitions. With only the radiative loss of a perfect absorber with that gap, a film's efficiency would be 4.9%. With so indirect a gap a real film also absorbs with a phonon's help, as silicon does, and could be far more efficient.", "Spin–orbit coupling, which is left out, narrows the least direct gap by 0.37 eV, and may move the onsets by as much. A solar cell's efficiency could be far from this one."]}, "run_times": {"this_property": ["HSE06 single point with band energies (10 atoms, 25 k-points, bands at 3 k-points): 36 s on 16 vCPUs (Intel Xeon).", "r²SCAN+rVV10 single point with independent-particle optics (10 atoms, 49 k-points, 136 bands, k·p interpolation between the k-points): 2.2 min on 4 vCPUs (Intel Xeon).", "r²SCAN+rVV10 single point with independent-particle optics (10 atoms, 49 k-points, 1 k-point for the optics, 22 empty bands): 60 s on 4 vCPUs (Intel Xeon).", "Together these used 22 vCPU-minutes."]}}